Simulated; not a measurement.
{"formula": "Na2YbCdSb2", "space_group": "Pmc2_1", "property": "spin–orbit splittings at the band edges", "method": {"name": "r²SCAN with spin–orbit coupling", "program": "dft", "known_error": "In our tests on 11 semiconductors with no atom heavier than tellurium, r²SCAN's split-off energies were typically 5% under the measured ones (in Carrier and Wei, arXiv:cond-mat/0403409), while its gaps are usually too narrow, and its spin splittings have had only one test against measurement (Sakano et al., arXiv:1205.3005)."}, "notes": ["The bands, and so the gap, were made self-consistent with spin–orbit coupling, with no atom moved.", "The remaining notes are on the crystal's structure and ground state.", "r²SCAN binds trivalent Yb too weakly, by about 0.6 eV for each Yb atom beyond its usual error, and divalent YbCl₂ by 0.4, in our tests against measurement.", "r²SCAN puts ytterbium's filled 4f states too high, so the real gap may be much wider than r²SCAN's."], "values": {"r²SCAN_gap_without_the_coupling_eV": 0.1, "r²SCAN_gap_with_the_coupling_eV": 0.0}, "structure": {"cell": {"a": 4.616, "b": 9.124, "c": 7.695}, "sites": [["Na", "2a", 0, 0.1696, 0], ["Na", "2b", 0.5, 0.0773, 0.316], ["Yb", "2a", 0, 0.4441, 0.3753], ["Cd", "2b", 0.5, 0.313, 0.7116], ["Sb", "2a", 0, 0.1573, 0.5961], ["Sb", "2b", 0.5, 0.3811, 0.0911]], "relaxed_in": "r²SCAN+rVV10", "starting_structure": "a calculated one from the Materials Project"}, "ground_state": {"method": "r²SCAN+rVV10", "program": "dft", "energy_above_hull_meV_per_atom": 0, "magnetic_order": "none"}, "notes_on_the_results": {"notes": ["With the coupling any gap is under 0.05 eV in this functional, so there are no band edges to tell of."]}, "run_times": {"this_property": ["r²SCAN single point, 2 runs (12 atoms): 28 s (45 k-points) and 61 s (120 k-points) on 4 vCPUs (AMD EPYC).", "r²SCAN single point with band energies (12 atoms, 72 k-points, bands at 102 k-points): 45 s on 16 vCPUs (AMD EPYC).", "r²SCAN single point with band energies (12 atoms, 72 k-points, bands at 15 k-points): 37 s on 4 vCPUs (AMD EPYC).", "r²SCAN+SOC single point with band energies (12 atoms, 54 k-points, with a search for the band edges over many further k-points): 13 min on 16 vCPUs (AMD EPYC).", "Together these used 3.9 vCPU-hours."]}}